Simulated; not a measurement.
{"formula": "C24H40N2O12", "space_group": "P-1", "property": "orbital make-up of the electronic states", "method": {"name": "r²SCAN+rVV10, with Löwdin's projections of the states", "program": "our DFT code", "known_error": "In our tests on 61 crystals, our DFT code and VASP agreed within 0.05 eV on a centre and 1 point on a share nine times in ten, but another choice of orbitals often changes a share by 10 to 60% of itself, and typically moves a centre by 0.1 eV, or by 0.3 for an early metal's d and 0.7 for a metal's p."}, "notes": ["Our DFT code projects the states on free atoms' orbitals, made orthogonal by Löwdin's method, and our own script averages over energy, so counts and shares are approximate.", "A shell's centre is the mean energy of the middle 80% of its filled states, over all its element's atoms, and its marks are the means around their 10% and 90% points. Its count includes its share of the bonds, so a formally empty shell has one too.", "Energies are from the valence-band top, and states are counted down to −12 eV. A shell may have gaps between its marks, so its centre is a mean and needn't be a level. Weight in a distant band can pull a mark far out, and the centre too.", "The shares of the highest filled and the lowest empty state are means over any states that are degenerate with them. Those within 0.3 eV can differ, since a flatter band nearby can outweigh that state.", "The rest of the states lies in shells that aren't named, such as most elements' outer s, or in no orbital, as between the atoms.", "The remaining notes are on the crystal's structure and ground state.", "In a crystal of molecules, the gap in r²SCAN+rVV10 was typically 35 to 45% narrower than by G₀W₀ in our tests."], "caution": "Some of these results are doubtful; see the notes after them.", "structure": {"cell": {"a": 7.496, "b": 8.263, "c": 11.303, "alpha": 105.77, "beta": 97.81, "gamma": 101.9}, "sites": [["C", "2i", 0.0085, 0.1572, 0.4168], ["C", "2i", 0.0504, 0.999, 0.6975], ["C", "2i", 0.0605, 0.5755, 0.0326], ["C", "2i", 0.0736, 0.6642, 0.4002], ["C", "2i", 0.1062, 0.4444, 0.6316], ["C", "2i", 0.1206, 0.8096, 0.5066], ["C", "2i", 0.124, 0.7149, 0.9762], ["C", "2i", 0.1866, 0.2673, 0.4506], ["C", "2i", 0.2373, 0.4099, 0.559], ["C", "2i", 0.2585, 0.1284, 0.911], ["C", "2i", 0.3373, 0.2985, 0.8883], ["C", "2i", 0.4206, 0.9198, 0.4679], ["H", "2i", 0.0676, -0.0197, 0.2586], ["H", "2i", 0.1115, 0.1145, 0.6736], ["H", "2i", 0.1232, 0.5986, 0.1301], ["H", "2i", 0.1357, 0.8703, 0.8211], ["H", "2i", 0.1418, 0.5581, 0.7141], ["H", "2i", 0.1413, 0.1363, 0.9581], ["H", "2i", 0.1761, 0.6326, 0.345], ["H", "2i", 0.2256, 0.3726, 0.1831], ["H", "2i", 0.2342, 0.3356, 0.8302], ["H", "2i", 0.2856, 0.2402, 0.391], ["H", "2i", 0.309, 0.9521, 0.7575], ["H", "2i", 0.3646, 0.097, 0.9706], ["H", "2i", 0.377, 0.4945, 0.5857], ["H", "2i", 0.3612, 0.9217, 0.3743], ["H", "2i", 0.3846, 0.0235, 0.1553], ["H", "2i", 0.3786, 0.3988, 0.9803], ["H", "2i", 0.4135, 0.514, 0.205], ["H", "2i", 0.4191, 0.7482, 0.1228], ["H", "2i", 0.4399, 0.2231, 0.222], ["H", "2i", 0.4694, 0.8017, 0.4584], ["O", "2i", 0.0204, 0.7223, 0.881], ["O", "2i", 0.2821, 0.8176, 0.0277], ["O", "2i", 0.2876, 0.9288, 0.5462], ["O", "2i", 0.358, 0.4063, 0.2215], ["O", "2i", 0.4631, 0.1131, 0.2291], ["O", "2i", 0.4889, 0.2893, 0.826], ["N", "2i", 0.1943, 0.978, 0.7938]], "relaxed_in": "r²SCAN+rVV10", "starting_structure": "a measured one from the Crystallography Open Database"}, "values": {"filled_shells": {"C 2p": {"electrons_per_atom": 2.7, "centre_eV": -5.32, "lower_mark_eV": -9.2, "upper_mark_eV": -1.6}, "H 1s": {"electrons_per_atom": 0.6, "centre_eV": -6.21, "lower_mark_eV": -9.9, "upper_mark_eV": -3.1}, "O 2p": {"electrons_per_atom": 4.8, "centre_eV": -4.12, "lower_mark_eV": -8.2, "upper_mark_eV": -1.6}, "N 2p": {"electrons_per_atom": 3.5, "centre_eV": -7.57, "lower_mark_eV": -10.1, "upper_mark_eV": -3.8}}, "shares_within_0.3_eV_of_the_valence_band_top_percent": {"C 2p": 73, "O 2p": 23, "H 1s": 3, "the rest": 1}, "shares_within_0.3_eV_of_the_conduction_band_bottom_percent": {"C 2p": 69, "O 2p": 26, "H 1s": 1, "the rest": 4}, "shares_of_the_highest_filled_state_percent": {"C 2p": 73, "O 2p": 23, "H 1s": 3, "the rest": 1}, "shares_of_the_lowest_empty_state_percent": {"C 2p": 69, "O 2p": 25, "H 1s": 1, "the rest": 5}}, "ground_state": {"method": "r²SCAN+rVV10", "program": "our DFT code", "energy_above_hull_meV_per_atom": 150, "magnetic_order": "none"}, "notes_on_the_results": {"notes": ["What a shell has below the lowest energy that is counted, as in the 2s bands of N, O and F, is left out, so its count can be short. That limit may run through a band here, so the marks and centres of N 2p may depend on it.", "The remaining notes are on the crystal's structure and ground state.", "Its volume ends 7% smaller than in the measured structure from which it began. The calculation leaves out thermal and zero-point expansion."]}, "run_times": {"this_property": ["Our DFT code, r²SCAN+rVV10 single point with density of states (78 atoms, 48 k-points, 384-point k-mesh for the density of states): 4.3 min on 16 vCPUs (AMD EPYC)."]}}